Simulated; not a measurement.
{"formula": "AgAu5Ga", "space_group": "P4/mmm", "property": "relaxed structure and formation energy", "method": {"name": "r²SCAN", "program": "dft", "known_error": "On alloys and other crystals with few anions or none in our tests, it missed measured formation enthalpies by 0.05 eV per atom and volumes by 1.5% on average. Its competing phases and elements may have used any of our builds. Put on one zero, their energies agreed within 0.13 meV per atom in nine of ten, but about one magnetic run in fifty ended in another state."}, "notes": ["A learned potential took the relaxation's first steps, and DFT finished it. No distortion of lower symmetry was looked for, except any that an order of spins or orbitals brings, so the crystal may be unstable against one.", "The values with spin–orbit coupling rest on a further run, with no atom moved. All the others leave it out.", "The hull is built from a list of measured and predicted phases of these elements, in the same method. Most of those were relaxed by a learned potential and then loosely by DFT, which in a few left the potential's cell as it was.", "In our tests the cohesive energies of 22 transition metals missed by 0.4 eV per atom on average, and a compound carries its elements' errors in proportion.", "The states at the Fermi level are averaged over about 0.1 eV.", "A label such as Au1 counts that element's sites, in the structure's order.", "The formation energy is relative to fcc Ag, fcc Au and α-Ga."], "structure": {"cell": {"a": 4.137, "c": 7.373}, "sites": [["Ag", "1a", 0, 0, 0], ["Au", "1c", 0.5, 0.5, 0], ["Au", "4i", 0, 0.5, 0.2824], ["Ga", "1b", 0, 0, 0.5]], "relaxed_in": "r²SCAN", "before_relaxation": {"source": "a calculated one from the Alexandria database", "space_group": "P4/mmm", "cell": {"a": 4.188, "c": 7.437}, "sites": [["Ag", "1a", 0, 0, 0], ["Au", "1c", 0.5, 0.5, 0], ["Au", "4i", 0, 0.5, 0.2823], ["Ga", "1b", 0, 0, 0.5]]}}, "values": {"formation_energy_eV_per_atom": -0.072, "energy_above_hull_meV_per_atom": 29, "cohesive_energy_eV_per_atom": 3.33, "band_gap_eV": 0.0, "states_at_fermi_level_per_eV_per_atom": 0.31, "unenhanced_sommerfeld_coefficient_mJ_per_K2_per_mol_of_atoms": 0.72, "density_g_per_cm3": 15.3, "volume_Å3_per_atom": 18.02, "magnetic_order": "none", "formation_energy_with_spin_orbit_eV_per_atom": -0.069, "band_gap_with_spin_orbit_eV": 0.0, "states_at_fermi_level_with_spin_orbit_per_eV_per_atom": 0.32, "dimensions_of_bonding": 3, "is_polar": false, "nearest_neighbours_Å": {"Au–Ga": 2.62, "Ag–Au": 2.93}, "neighbours": {"Ag": "12 Au at 2.93 Å [cuboctahedron]", "Au1": "4 Ag at 2.93 Å and 8 Au at 2.93 Å [cuboctahedron]", "Au2": "2 Ga at 2.62 Å (104° apart), 7 Au (6 at 2.93 and 1 at 3.21 Å) and 2 Ag at 2.93 Å", "Ga": "8 Au at 2.62 Å [cube]"}, "shortest_distances_of_other_pairs_Å": {"Ag–Ga": 3.69}, "lowest_mixture_of_other_formulas": [{"formula": "AgAu3", "space_group": "Pm-3m", "share_of_atoms": 0.514, "formation_energy_eV_per_atom": -0.06, "structure_is_from": "the Materials Project"}, {"formula": "Au3Ga2", "space_group": "Pnma", "share_of_atoms": 0.357, "formation_energy_eV_per_atom": -0.187, "structure_is_from": "Alexandria"}, {"formula": "AgAu8", "space_group": "I4/mmm", "share_of_atoms": 0.129, "formation_energy_eV_per_atom": -0.028, "structure_is_from": "Alexandria"}], "energy_above_that_mixture_meV_per_atom": 29}, "notes_on_the_results": {"notes": ["Another structure of this formula, one from Alexandria in space group P4/mmm too but with its atoms arranged differently, lies 16 meV per atom below the crystal. That structure has a formation energy of −0.088 eV per atom and 18.0 Å³ per atom, and is listed with 7 atoms in its primitive cell. On its own mesh of k-points, that structure's gap is zero in r²SCAN.", "No lower state came from starting with parallel spins."]}, "run_times": {"relaxation_and_ground_state": ["The learned potential PET-MAD, first guess at the structure, which DFT may not use (7 atoms): 14 s on 4 vCPUs (AMD EPYC).", "r²SCAN single point, 5 runs (7 atoms): from 10 s (64 k-points, spin-polarised) to 22 s (720 k-points) on 4 vCPUs (Intel Xeon), summing to 72 s.", "r²SCAN relaxation (7 atoms, 294 k-points, 7 steps): 19 s on 4 vCPUs (Intel Xeon).", "r²SCAN single point with band energies (7 atoms, 384 k-points, bands at 160 k-points): 25 s on 4 vCPUs (Intel Xeon).", "r²SCAN single point with density of states (7 atoms, 144 k-points, 1,152-point k-mesh for the density of states): 22 s on 4 vCPUs (Intel Xeon).", "r²SCAN+SOC single point with density of states (7 atoms, 144 k-points, 1,152-point k-mesh for the density of states): 22 s on 16 vCPUs (Intel Xeon).", "Together these used 16 vCPU-minutes."]}}